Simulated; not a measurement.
{"series": "AlH(CH3)2* + CuCl* → AlH(CH3)2Cl* + Cu*, on the clean faces of conductors", "what_changes": "the face", "about": "These values are gathered from the members' own records, and the series may have further members that aren't given here. A pair of members is compared in the methods that have both. The methods disagree on it if two put it in opposite orders, each by more than any stated margin, and it's otherwise too close to tell if one is within that margin. Signs are counted likewise. A percentage is null where the mean size is within the margin. Agreement between methods doesn't show that they're right.", "quantities": [{"quantity": "the reaction's energy, in eV", "methods_and_checks": ["Plane-wave PAW DFT. rev-vdW-DF2 made the structures and vibrations, from starts that learned potentials proposed, and r²SCAN+rVV10, optB88-vdW and RPBE are single points on those structures. optB88-vdW is close kin to rev-vdW-DF2, so their agreement shows little, and RPBE has no dispersion, so it binds large fragments too weakly. A star marks what is adsorbed. Each fragment is alone in its cell on a clean face, where a film that grows is crowded and rough. Energies are electronic, with no zero-point energy unless they say so. Against 9 binding energies of H, O and small molecules on Ru, Rh and Ir, derived from measurements, the mean absolute error was 0.33 eV (29% of the mean size) in rev-vdW-DF2, 0.49 (43%) in r²SCAN+rVV10, 0.33 (29%) in optB88-vdW and 0.29 (25%) in RPBE. In rev-vdW-DF2, all of them were too strong. RPBE's error is mostly that of NH₃ and two alkanes, which it binds too weakly or not at all. In rev-vdW-DF2, 7 differences between them of over 0.2 eV (0.61 on average) were 25% off, and 100% had the right sign. So rev-vdW-DF2 missed our pass mark (0.2 eV and 25%, with differences under 50% off and 85% right in sign). Trends between faces are barely tested. No measured case had a halogen, a precursor or a large ligand, or was on Mo or a compound. In all 26 whole reactions that were checked against tabulated enthalpies (of metal halides, carbonyls and RuO₄), all four methods put the way from the gaseous precursor to the film too far uphill, by a mean 1.6 to 1.9 eV a molecule (47% to 57% of the mean size). Their spread doesn't show this error, and how it's shared among the steps is unknown."], "members": [{"member": "η₂-CuAl(001)", "rev-vdW-DF2": 0.25, "r²SCAN+rVV10": 0.56, "optB88-vdW": 0.1, "RPBE": 0.09}, {"member": "θ-CuAl₂(001)", "note": "Cu* moves distant atoms of the slab by up to 0.63 Å, so its energy may include a change of the face itself.", "rev-vdW-DF2": -0.09, "r²SCAN+rVV10": -0.18, "optB88-vdW": -0.15, "RPBE": 0.09}, {"member": "θ-CuAl₂(101)", "note": "AlH(CH3)2Cl* is 0.10 eV higher in rev-vdW-DF2 in the lowest pose found with no bond past the usual limit.", "rev-vdW-DF2": -0.2, "r²SCAN+rVV10": -0.25, "optB88-vdW": -0.19, "RPBE": -0.21}], "agreement": {"margin": 0.05, "all methods but RPBE": {"on_each_member's_sign": {"agree": 3, "disagree": 0}, "on_each_pair's_order": {"agree": 2, "disagree": 0, "too_close_to_tell": 1}}, "all methods": {"on_each_member's_sign": {"agree": 2, "disagree": 1}, "on_each_pair's_order": {"agree": 1, "disagree": 0, "too_close_to_tell": 2}}, "r²SCAN+rVV10 against rev-vdW-DF2": {"on_each_member's_sign": {"agree": 3, "disagree": 0}, "on_each_pair's_order": {"agree": 3, "disagree": 0}, "mean_difference": 0.0567, "mean_absolute_difference_as_percent_of_the_mean_size": 83.3, "mean_absolute_difference_in_changes_between_members_as_percent_of_their_mean_size": 88.9}, "optB88-vdW against rev-vdW-DF2": {"on_each_member's_sign": {"agree": 3, "disagree": 0}, "on_each_pair's_order": {"agree": 2, "disagree": 0, "too_close_to_tell": 1}, "mean_difference": -0.0667, "mean_absolute_difference_as_percent_of_the_mean_size": 40.7, "mean_absolute_difference_in_changes_between_members_as_percent_of_their_mean_size": 35.6}, "RPBE against rev-vdW-DF2": {"on_each_member's_sign": {"agree": 2, "disagree": 1}, "on_each_pair's_order": {"agree": 2, "disagree": 0, "too_close_to_tell": 1}, "mean_difference": 0.00333, "mean_absolute_difference_as_percent_of_the_mean_size": 64.8, "mean_absolute_difference_in_changes_between_members_as_percent_of_their_mean_size": 75.6}}}, {"quantity": "the barrier, as the rise from the reactants to the highest of them, the top and the products, in eV", "methods_and_checks": ["Plane-wave PAW DFT. rev-vdW-DF2 made the structures and vibrations, from starts that learned potentials proposed, and r²SCAN+rVV10, optB88-vdW and RPBE are single points on those structures. optB88-vdW is close kin to rev-vdW-DF2, so their agreement shows little, and RPBE has no dispersion, so it binds large fragments too weakly. A star marks what is adsorbed. Each fragment is alone in its cell on a clean face, where a film that grows is crowded and rough. Energies are electronic, with no zero-point energy unless they say so. Against 15 barriers of small molecules on Ru, Rh, Ir and NiAl, derived from measurements (three are those of functionals that match molecular beams, one of them RPBE), the mean absolute error was 0.41 eV (46% of the mean size) in rev-vdW-DF2, 0.50 (55%) in r²SCAN+rVV10, 0.35 (39%) in optB88-vdW and 0.16 (18%) in RPBE. On average rev-vdW-DF2 put the 7 from the gas 0.56 eV (77%) too low, the 5 splittings on the surface 0.29 eV (31%) too low and the 3 recombinations 0.28 eV (22%) too high. In rev-vdW-DF2, 29 differences between them of over 0.2 eV (0.87 on average) were 58% off, and 86% had the right sign. So rev-vdW-DF2 missed our pass mark (0.2 eV and 25%, with differences under 50% off and 85% right in sign). RPBE met it. Trends between faces are barely tested. No measured case had a halogen, a precursor or a large ligand, or was on Mo or a silicide. In all 26 whole reactions that were checked against tabulated enthalpies (of metal halides, carbonyls and RuO₄), all four methods put the way from the gaseous precursor to the film too far uphill, by a mean 1.6 to 1.9 eV a molecule (47% to 57% of the mean size). Their spread doesn't show this error, and how it's shared among the steps is unknown."], "members": [{"member": "η₂-CuAl(001)", "rev-vdW-DF2": 0.55, "r²SCAN+rVV10": 0.72, "optB88-vdW": 0.51, "RPBE": 0.71}, {"member": "θ-CuAl₂(001)", "note": "On the lowest proposed path DFT found no saddle, and its start relaxed straight to the products. Cu* moves distant atoms of the slab by up to 0.63 Å, so its energy may include a change of the face itself. ", "r²SCAN+rVV10": 0.12, "RPBE": 0.55}, {"member": "θ-CuAl₂(101)", "note": "Further bonds part past its top. AlH(CH3)2Cl* is 0.10 eV higher in rev-vdW-DF2 in the lowest pose found with no bond past the usual limit.", "rev-vdW-DF2": 0.18, "r²SCAN+rVV10": 0.26, "optB88-vdW": 0.13, "RPBE": 0.25}]}]}